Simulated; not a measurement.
{"material": "amorphous SiO₂/largely crystalline HfO₂ with an oxide layer of 75% Po and 25% In", "family": "dipole layers between amorphous silica and largely crystalline hafnia", "design": {"dopant": "Po", "codopant": "In", "share": 25}, "added_cations_1e14_per_cm2": {"In": 1.81, "Po": 5.44}, "method": "Learned potentials made this structure. NEP89 quenched the two films, and PET-MAD relaxed them, and then, with every mass set to 25 u, melted the middle of the stack at 5000 K, held it at 3200 K for 4.5 ps, cooled it to 1400 K in 9 ps and then to 100 K, and relaxed it. r²SCAN at 500 eV (PAW, Γ point, dipole correction) then relaxed it for up to 12 steps, towards 0.12 eV/Å. Atoms tagged 0 stayed where the potentials put them, and those tagged 2 moved as one body. The undoped stacks' and crystalline oxides' values were calculated beforehand in the DFT code, with the same PAW files. A threshold shift is the vacuum step of a blank, which is the same stack with a layer of HfO₂, less this stack's.", "check_against_measurements": "This method missed its check: for six elements, differences between mean shifts were 0.32 V off, where 0.25 was allowed and predicting no change gives 0.44. That supports a large change's direction, and not its size. The other quantities are unchecked. No measured shift was compared for In. No measured shift was compared for Po.", "limits": "There is no silicon channel, gate metal or fixed charge, and the layer was put at the interface by hand. The potentials have no explicit long-range electrostatics. PET-MAD's energies favour large dipoles more than r²SCAN's do, so it probably exaggerates differences between layers. The slab's free faces can set its gap. The melt's height is fixed by an assumed volume for each oxide, which the added thickness mostly repeats.", "note": "This is one small glass. Its step scatters from glass to glass by 0.6 to 1.2 V, depending on the layer, so only the mean of many is a prediction. A state's shares are as the DFT code divides it among the atoms, and another division would give other shares.", "zero_of_the_shifts": "The blank only adds HfO₂ to HfO₂, which should shift nothing, yet its vacuum step lies 0.26 ± 0.05 V from that of the stack with no layer, for an unknown cause. So the zero of these shifts is unsure by about that much, and those from the blank were mostly more negative than the measured ones.", "threshold_shift_of_all_cells_V": {"mean": -0.716, "standard_error": 0.068, "cells": 125, "mean_from_the_stack_with_no_layer": -0.455}, "r2SCAN": {"vacuum_step_hafnia_less_silica_eV": -0.58, "slab_gap_eV": 2.679, "highest_filled_state_shares": {"O": 0.94, "Si": 0.0, "Hf": 0.06, "In": 0.0, "Po": 0.01}, "lowest_empty_state_shares": {"O": 0.48, "Si": 0.04, "Hf": 0.01, "In": 0.01, "Po": 0.46}, "threshold_shift_V": -1.197, "largest_force_left_eV_per_angstrom": 0.091, "dopants": {"In": {"effective_coordination_number": 4.09, "oxygen_bond_angstrom": 2.109, "share_of_its_oxygens_on_Si": 0.44, "share_of_its_oxygens_on_Hf": 0.22}, "Po": {"effective_coordination_number": 3.96, "oxygen_bond_angstrom": 2.109, "share_of_its_oxygens_on_Si": 0.33, "share_of_its_oxygens_on_Hf": 0.48}}, "Si_O_Si_bridges": 40, "oxygens_on_one_Si": 16, "O_O_bonds": 0}, "structure_from_the_learned_potentials": {"cell_angstrom": [10.5, 10.5, 30.0], "elements": "O O Si O Si Si Si O O O O Si O O O O O O O Si O Si O Si O Si Si O O Si O Si O O O O O Si O O Si O Si Si O O Si O O O O Si Si O O O Si O Si O O O O O O O O Si O Si Si O O O O O Hf O O Hf Hf Hf O O Hf O O O O O Hf O O Hf Hf Hf Hf O O O O O Hf O Hf O O O Hf O O O O O O O Hf Hf Hf Hf Hf O Hf Hf O O O O O O Hf O O Hf O O O Hf O O Hf O O O O O In In Po O O Po O O O O O O O Po Po Po O O O Po O", "tags": "10101110010010010110101010010010010000111011101000000100111001110110001011212111111121122221121212111121122121122222111111212111111121111221111111111111111111111111111", "positions_angstrom": [[3.718, 1.091, 9.937], [4.858, 1.587, 7.658], [5.198, 7.23, 9.446], [4.294, 5.002, 6.736], [0.849, 9.897, 12.655], [5.032, 0.575, 16.772], [0.218, 3.197, 14.558], [9.667, 4.363, 6.141], [8.791, 8.791, 8.284], [3.995, 4.306, 11.143], [9.619, 6.216, 7.804], [8.195, 3.984, 6.762], [4.721, 6.751, 10.892], [8.882, 0.385, 5.19], [7.023, 5.058, 6.405], [8.849, 4.881, 10.932], [2.601, 3.229, 5.925], [6.534, 3.513, 10.318], [8.901, 2.452, 10.692], [2.325, 1.642, 6.026], [3.322, 6.013, 13.081], [7.65, 1.052, 6.035], [5.205, 2.206, 12.19], [9.894, 7.629, 8.541], [6.275, 6.322, 14.605], [5.708, 5.776, 6.993], [1.197, 8.036, 6.265], [10.292, 4.186, 15.781], [0.794, 8.129, 7.862], [0.125, 5.529, 6.71], [7.239, 7.583, 12.544], [8.999, 10.402, 8.29], [2.305, 1.253, 7.629], [2.135, 6.3, 10.75], [0.942, 1.291, 5.283], [7.701, 0.554, 7.587], [5.988, 5.991, 8.581], [3.509, 1.893, 8.536], [8.413, 5.456, 13.497], [5.925, 8.699, 9.647], [3.512, 5.834, 11.51], [0.524, 9.231, 5.412], [6.948, 6.109, 13.152], [5.449, 3.704, 11.563], [9.59, 9.771, 16.534], [8.339, 3.732, 8.358], [9.58, 5.073, 12.418], [3.242, 3.494, 8.545], [4.696, 9.592, 7.102], [5.389, 7.23, 6.332], [7.774, 2.646, 5.983], [4.857, 0.524, 6.4], [4.173, 8.086, 7.009], [6.152, 4.886, 12.444], [3.883, 7.493, 8.503], [3.593, 0.827, 5.417], [8.134, 3.712, 10.012], [1.575, 3.678, 18.049], [0.864, 7.198, 11.216], [1.544, 5.079, 7.37], [6.196, 0.616, 5.502], [7.984, 0.173, 11.66], [4.269, 0.844, 15.38], [10.208, 7.423, 10.095], [0.556, 6.672, 5.644], [9.561, 0.236, 9.708], [2.971, 8.442, 16.203], [10.387, 0.167, 5.77], [2.803, 8.039, 6.149], [2.924, 4.26, 7.14], [9.304, 0.97, 11.081], [10.269, 0.291, 7.38], [5.088, 2.704, 21.2], [8.441, 0.938, 21.975], [6.053, 4.492, 22.987], [0.478, 7.888, 20.675], [1.778, 6.238, 23.964], [4.8, 6.701, 17.158], [10.375, 7.153, 16.336], [0.667, 5.466, 17.136], [6.314, 6.122, 18.51], [8.148, 9.292, 13.044], [7.652, 6.102, 16.879], [8.514, 7.864, 21.988], [9.464, 0.99, 23.741], [0.412, 4.45, 20.719], [0.51, 1.093, 20.756], [6.052, 0.991, 22.994], [8.25, 2.739, 24.088], [3.108, 7.99, 23.925], [6.941, 6.244, 22.368], [10.065, 9.185, 13.417], [1.842, 2.88, 14.61], [1.779, 9.735, 23.967], [4.036, 8.009, 22.034], [6.942, 2.741, 22.369], [1.424, 9.822, 20.219], [8.248, 6.234, 24.084], [5.003, 9.774, 21.46], [7.931, 8.25, 18.137], [9.876, 2.694, 19.223], [9.874, 9.788, 19.491], [9.465, 4.49, 23.728], [1.77, 9.346, 18.27], [6.058, 2.903, 19.114], [3.104, 0.988, 23.914], [0.027, 2.732, 23.025], [7.694, 10.456, 14.486], [6.942, 9.742, 22.372], [8.494, 4.611, 21.974], [4.997, 6.249, 21.549], [8.247, 9.736, 24.094], [0.026, 6.237, 23.028], [0.026, 9.736, 23.037], [6.051, 7.992, 22.995], [0.739, 4.485, 24.801], [3.971, 4.503, 21.993], [3.913, 0.986, 21.945], [6.454, 9.602, 18.696], [8.988, 4.428, 19.923], [1.52, 2.8, 20.056], [2.905, 1.034, 20.144], [9.464, 7.99, 23.737], [9.076, 7.946, 20.004], [3.106, 4.492, 23.913], [10.009, 6.034, 18.957], [4.757, 4.39, 15.52], [2.501, 9.759, 22.085], [2.083, 6.486, 18.331], [2.863, 4.465, 20.31], [3.545, 8.014, 18.18], [7.618, 2.875, 20.506], [0.738, 0.99, 24.81], [9.019, 1.047, 20.026], [5.455, 7.894, 19.19], [7.603, 6.237, 20.197], [2.303, 5.233, 15.942], [1.778, 2.737, 23.962], [0.737, 7.984, 24.809], [7.52, 9.431, 20.434], [1.539, 6.149, 20.235], [2.541, 6.271, 22.099], [10.35, 3.804, 13.068], [2.561, 2.726, 22.097], [7.236, 2.702, 15.052], [1.345, 8.688, 11.67], [3.94, 0.883, 13.351], [6.884, 4.524, 15.777], [2.875, 3.065, 16.434], [7.204, 1.002, 18.953], [5.09, 2.025, 17.544], [1.437, 9.866, 16.279], [9.993, 1.73, 14.716], [4.506, 9.987, 17.919], [2.082, 10.436, 13.544], [1.932, 1.199, 17.016], [6.525, 10.379, 16.693], [0.145, 0.71, 11.932], [5.17, 4.658, 19.098], [8.364, 1.247, 15.932], [4.002, 6.269, 15.132], [5.58, 0.17, 10.452], [7.496, 4.077, 18.281], [4.909, 9.951, 12.157], [3.0, 8.065, 20.209], [8.569, 7.966, 16.167], [0.072, 6.346, 12.349]]}, "structure_after_r2SCAN": {"cell_angstrom": [10.5, 10.5, 30.0], "elements": "O O Si O Si Si Si O O O O Si O O O O O O O Si O Si O Si O Si Si O O Si O Si O O O O O Si O O Si O Si Si O O Si O O O O Si Si O O O Si O Si O O O O O O O O Si O Si Si O O O O O Hf O O Hf Hf Hf O O Hf O O O O O Hf O O Hf Hf Hf Hf O O O O O Hf O Hf O O O Hf O O O O O O O Hf Hf Hf Hf Hf O Hf Hf O O O O O O Hf O O Hf O O O Hf O O Hf O O O O O In In Po O O Po O O O O O O O Po Po Po O O O Po O", "tags": "10101110010010010110101010010010010000111011101000000100111001110110001011212111111121122221121212111121122121122222111111212111111121111221111111111111111111111111111", "positions_angstrom": [[3.702, 1.072, 9.924], [4.858, 1.587, 7.658], [5.171, 7.201, 9.468], [4.294, 5.002, 6.736], [0.724, 9.846, 12.676], [4.674, 0.494, 16.796], [-0.137, 3.102, 14.6], [9.667, 4.363, 6.141], [8.791, 8.791, 8.284], [3.918, 4.237, 11.114], [9.619, 6.216, 7.804], [8.195, 3.984, 6.762], [4.641, 6.68, 10.879], [8.882, 0.385, 5.19], [7.023, 5.058, 6.405], [8.699, 4.866, 10.948], [2.601, 3.229, 5.925], [6.457, 3.428, 10.302], [8.847, 2.431, 10.668], [2.325, 1.642, 6.026], [3.249, 5.923, 13.065], [7.65, 1.052, 6.035], [5.108, 2.153, 12.194], [9.894, 7.629, 8.541], [6.025, 6.188, 14.647], [5.708, 5.776, 6.993], [1.197, 8.036, 6.265], [9.896, 4.068, 15.828], [0.794, 8.129, 7.862], [0.125, 5.529, 6.71], [7.024, 7.566, 12.638], [8.999, 10.402, 8.29], [2.305, 1.253, 7.629], [2.048, 6.244, 10.748], [0.942, 1.291, 5.283], [7.701, 0.554, 7.587], [5.988, 5.991, 8.581], [3.509, 1.893, 8.536], [8.27, 5.504, 13.524], [5.89, 8.667, 9.719], [3.429, 5.76, 11.499], [0.524, 9.231, 5.412], [6.76, 6.063, 13.221], [5.368, 3.642, 11.555], [9.266, 9.666, 16.533], [8.339, 3.732, 8.358], [9.403, 5.051, 12.446], [3.242, 3.494, 8.545], [4.696, 9.592, 7.102], [5.389, 7.23, 6.332], [7.774, 2.646, 5.983], [4.857, 0.524, 6.4], [4.173, 8.086, 7.009], [6.066, 4.822, 12.432], [3.883, 7.493, 8.503], [3.593, 0.827, 5.417], [8.056, 3.682, 10.005], [1.17, 3.568, 18.079], [0.778, 7.125, 11.24], [1.544, 5.079, 7.37], [6.196, 0.616, 5.502], [7.892, 0.174, 11.677], [3.967, 0.77, 15.381], [10.155, 7.396, 10.098], [0.556, 6.672, 5.644], [9.501, 0.208, 9.73], [2.547, 8.278, 16.236], [10.387, 0.167, 5.77], [2.803, 8.039, 6.149], [2.924, 4.26, 7.14], [9.224, 0.953, 11.096], [10.269, 0.291, 7.38], [4.653, 2.613, 21.235], [7.973, 0.87, 22.026], [5.601, 4.416, 23.033], [0.046, 7.807, 20.736], [1.326, 6.163, 24.01], [4.396, 6.589, 17.201], [9.976, 7.037, 16.366], [0.31, 5.372, 17.168], [5.876, 6.023, 18.576], [7.995, 9.261, 13.047], [7.252, 6.048, 16.976], [8.056, 7.789, 22.032], [9.011, 0.914, 23.788], [-0.036, 4.38, 20.796], [0.059, 1.02, 20.844], [5.599, 0.916, 23.041], [7.797, 2.664, 24.135], [2.656, 7.914, 23.972], [6.489, 6.168, 22.415], [9.91, 9.18, 13.438], [1.475, 2.795, 14.697], [1.326, 9.66, 24.014], [3.592, 7.933, 22.089], [6.49, 2.665, 22.416], [0.992, 9.754, 20.265], [7.795, 6.158, 24.13], [4.564, 9.702, 21.491], [7.569, 8.225, 18.187], [9.455, 2.618, 19.276], [9.464, 9.718, 19.549], [9.013, 4.414, 23.775], [1.354, 9.258, 18.3], [5.622, 2.798, 19.171], [2.652, 0.912, 23.961], [-0.425, 2.656, 23.072], [7.406, 10.317, 14.508], [6.49, 9.666, 22.418], [8.034, 4.536, 22.02], [4.561, 6.174, 21.582], [7.795, 9.66, 24.141], [-0.426, 6.162, 23.074], [-0.427, 9.66, 23.083], [5.599, 7.916, 23.042], [0.286, 4.409, 24.848], [3.524, 4.434, 22.049], [3.466, 0.907, 22.009], [6.056, 9.52, 18.739], [8.572, 4.355, 19.982], [1.079, 2.721, 20.126], [2.451, 0.966, 20.179], [9.012, 7.914, 23.784], [8.662, 7.872, 20.064], [2.654, 4.416, 23.96], [9.619, 5.936, 18.991], [4.429, 4.266, 15.602], [2.064, 9.684, 22.131], [1.694, 6.389, 18.379], [2.414, 4.383, 20.355], [3.133, 7.924, 18.219], [7.188, 2.808, 20.545], [0.286, 0.914, 24.857], [8.592, 0.972, 20.091], [5.051, 7.818, 19.223], [7.191, 6.158, 20.223], [1.928, 5.179, 15.962], [1.325, 2.661, 24.008], [0.285, 7.908, 24.855], [7.101, 9.379, 20.477], [1.115, 6.071, 20.284], [2.11, 6.197, 22.147], [10.076, 3.734, 13.101], [2.125, 2.649, 22.146], [6.874, 2.571, 15.144], [1.234, 8.608, 11.735], [3.815, 0.828, 13.347], [6.541, 4.394, 15.908], [2.472, 2.936, 16.517], [6.794, 0.934, 18.976], [4.648, 1.931, 17.594], [1.05, 9.738, 16.317], [9.607, 1.648, 14.699], [4.119, 9.887, 17.904], [1.958, 10.385, 13.55], [1.591, 1.084, 17.006], [6.178, 10.32, 16.727], [0.061, 0.669, 11.94], [4.745, 4.562, 19.171], [8.036, 1.127, 15.953], [3.667, 6.136, 15.213], [5.513, 0.128, 10.473], [7.037, 3.958, 18.273], [4.819, 9.919, 12.151], [2.572, 7.991, 20.241], [8.184, 7.852, 16.241], [-0.028, 6.263, 12.354]]}, "run_times": ["melt and quench of 2 cells with the learned potential PET-MAD, 64 runs (167 atoms): 2,156 to 4,934 s each on 4 vCPUs (AMD EPYC, Intel Xeon).", "r²SCAN relaxation, 125 runs (167 atoms): 555 to 2,486 s each on 16 vCPUs (AMD EPYC, Intel Xeon).", "HSE06 single point, 4 runs (167 atoms): 668 to 1,699 s each on 16 vCPUs (AMD EPYC, Intel Xeon)."]}